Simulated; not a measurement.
{"formula": "YICl2", "space_group": "C2/m", "property": "electric field gradients and quadrupole couplings", "method": {"name": "r²SCAN+rVV10", "program": "dft", "known_error": "In our tests on 74 crystals, 83 quadrupole couplings of various elements lay typically 10% from the measured ones, and within 25% four times in five, though small ones can be far off."}, "notes": ["The gradients are for atoms at rest. Vzz is the tensor's principal value of largest size. A coupling is the size of eQVzz/h, for the isotope's tabulated quadrupole moment Q (Stone, IAEA, INDC(NDS)-0833, 2021).", "Spin–orbit coupling is left out, which can move the gradients at and beside I. In our tests it moved some heavy elements' by next to nothing, and Bi's in Bi₂Se₃ by over half.", "The remaining notes are on the crystal's structure and ground state.", "The gap of a halide in r²SCAN+rVV10 is typically 25 to 35% too narrow, by our tests.", "With spin–orbit coupling a gap in r²SCAN+rVV10 is usually too narrow, so it needn't be nearer the real one than the gap without."], "values": {"sites": {"Y": {"Vzz_1e21_V_per_m2": -2.04, "asymmetry": 0.03}, "I": {"Vzz_1e21_V_per_m2": -14.5, "asymmetry": 0.09, "isotope": "127I", "quadrupole_coupling_size_MHz": 241, "highest_NQR_line_MHz": 72.0}, "Cl": {"Vzz_1e21_V_per_m2": -3.93, "asymmetry": 0.56, "Vzz_axis": "at 89° to its shortest bond (to Y)", "isotope": "35Cl", "quadrupole_coupling_size_MHz": 7.77, "highest_NQR_line_MHz": 4.09}}}, "structure": {"cell": {"a": 6.738, "b": 12.883, "c": 6.453, "beta": 101.52}, "sites": [["Y", "4g", 0, 0.1686, 0], ["I", "4i", 0.2237, 0, 0.2785], ["Cl", "8j", 0.2767, 0.1888, 0.7659]], "relaxed_in": "r²SCAN+rVV10", "starting_structure": "a calculated one from the Open Quantum Materials Database"}, "ground_state": {"method": "r²SCAN+rVV10", "program": "dft", "energy_above_hull_meV_per_atom": 22, "magnetic_order": "none"}, "notes_on_the_results": {"notes": ["By Löwdin's projections, Cl's p orbital along the axis of Vzz holds 1.86 electrons, and the two across it 1.79 each on average. These counts move charge from anions to cations, so they compare only between sites with like neighbours, and to about 0.03 electron. In our tests an imbalance of under 0.2 electron followed the gradient poorly."]}, "run_times": {"this_property": ["r²SCAN+rVV10 single point with electric field gradients (8 atoms, 160 k-points): 21 s on 4 vCPUs (Intel Xeon).", "r²SCAN+rVV10 single point (8 atoms, 160 k-points): 19 s on 4 vCPUs (Intel Xeon).", "Together these used 2.7 vCPU-minutes."]}}